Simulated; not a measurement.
{"material": "Tb on GaAs(001)", "family": "semiconductors under one contact", "design": {"semiconductor": "GaAs", "face": "(001)", "contact": "Tb"}, "name": "Tb on GaAs(001)", "semiconductor": "GaAs", "semiconductor_face": "(001)", "contact": "Tb", "contact_structure": "hcp", "contact_space_group": "P6_3/mmc", "spin": "none, so any magnetic order is left out", "terminating_element": null, "segregated_element": null, "method": "Periodic cells of alternating semiconductor and contact, each with two interfaces and its own orientation of the contact, which takes the strain. The learned potential PET-MAD chose each cell's endings and arrangement. Our DFT code then relaxed all but the semiconductor's middle in r²SCAN (PAW, 480 eV). A barrier joins r²SCAN's Fermi level to the bulk's HSE06 band edges through the electrostatic potential in that middle, with spin–orbit coupling in the valence edge. It and the interface energy are means of the cell's two interfaces. The interface energy is against the bulk semiconductor and the strained contact, whose strain energy is the learned potential's, at the chemical potentials given, which are in the middle of any range that is left free, and against the pure element for any added atoms. That with no reservoir has each cell at the potentials that favour it least, of those that the two crystals allow. A relaxation has settled once its forces are under 0.12 eV/Å and the next step promises under 0.03 eV, or once they are under 0.35 eV/Å and two steps have gained under 0.03 eV.", "check_against_measurements": {"summary": "The calculated electron barriers were compared with 84 published values, for cleanly laid metals and a few silicides on 16 semiconductors, and their difference between two semiconductors under one contact was 0.42 eV off (root mean square), or 0.38 eV without two partly finished cases. Diamond, SiC, GaN and ZnO were then set aside, as their barriers had been 0.6 to 1.2 eV off in separate checks of changing the contact, and on the other eleven it was 0.30 eV off, against 0.58 eV for predicting none, with barriers that were 0.16 eV too low on average, and nearly 0.4 eV on ZnS, ZnTe and CdTe. The difference between two contacts on one III–V crystal was worse than predicting none, and so was that between two nitrides or other such compounds on Si or Ge. On Ge, counting a later comparison, six of the seven contacts that were calculated under 0.35 eV measure 0.49 to 0.60. The ordered alloys, InAs, GaSb, AlSb, AlP, BP, BAs, BeTe, CdSe, the polar faces of CdS, compound contacts on any of these but Si and Ge, hole barriers, interface energies and the effect of changing the face are unchecked.", "properties": {"electron barrier": {"bar": "missed, with an error in a change of 0.42 eV, against a bar of 0.40 and 1.50 for predicting no change, once two partly finished cases are counted", "least_change_taken_as_resolved": "0.45 eV"}}, "failed": {"a barrier's change between two contacts on one III–V crystal": "an error in a change of 0.22 eV, against a bar of 0.40 and 0.17 for predicting no change", "a barrier's change between two nitrides or other such compounds on Si or Ge": "an error in a change of 0.36 eV, against a bar of 0.40 and 0.26 for predicting no change"}}, "known_limit": "Where our DFT code holds a lanthanide's 4f shell in the core, it uses pslibrary's PAW files with an added f projector. That projector was set by agreement with VASP, so a repeat in VASP isn't wholly independent.", "notes": ["arsenic's chemical potential is against its layers as r²SCAN relaxed them, which lie much further apart than in grey arsenic", "the 4f electrons of Tb are held in the core, as for a trivalent atom", "every interface is clean and at 0 K; the search lets the outer 3 to 4 Å of each crystal mix, which for a reactive metal can take up most or all of the contact, as that may be only 11 Å thick", "the search is short and can miss the lowest arrangement, and the barriers have no image lowering or band bending", "the k-mesh is shifted to leave out the zone's centre, so states at a band's very edge aren't sampled; a negative barrier means that the Fermi level lies in the band, and its size is rough", "VASP supplied the band edges' small steps from the k-mesh to the true extrema, and the spin–orbit shift", "the learned potential was given Y in place of Tb"], "caution": "Some of these results are doubtful; see the notes after them.", "electron_barrier_eV": 0.09, "hole_barrier_eV": 1.14, "hse06_band_gap_eV": 1.23, "interface_energy_J_per_m2": -3.97, "interface_energy_with_no_reservoir_J_per_m2": -3.64, "values_are": "means over the cells", "cells_without_a_result": 0, "barrier_standard_error_eV": 0.1, "barrier_standard_error_is": "from the difference between a cell's two interfaces", "chemical_potentials_against_the_elements_eV": {"Ga": -0.45, "As": -0.45, "Tb": 0.0}, "cells": [{"contact_face": "(10-10)", "contact_strains_percent": [3.5, 0.8], "area_angstrom2": 64.3, "formula": "As37Ga32Tb26", "electron_barrier_eV": 0.08, "hole_barrier_eV": 1.15, "interface_energy_J_per_m2": -4.07, "rough_electron_barriers_at_the_semiconductors_upper_and_lower_faces_from_the_field_in_its_middle_eV": [0.29, -0.13], "k_mesh": [6, 2, 1], "largest_force_eV_per_angstrom": 0.089, "relaxation_settled": true, "thickest_mixed_layer_angstrom": 7.5, "contact_atoms": 26, "contact_atoms_over_3.6_angstrom_from_the_semiconductors": 0, "structure_from_the_learned_potential": {"lattice_angstrom": [[4.01, 4.01, 0.0], [-8.019, 8.019, 0.0], [6.821, -4.086, 35.709]], "species": ["Tb", "As", "Tb", "As", "Tb", "Tb", "Ga", "As", "Ga", "Ga", "As", "Tb", "Tb", "Ga", "Tb", "Tb", "Tb", "As", "As", "As", "As", "Ga", "Ga", "Ga", "Ga", "As", "As", "As", "As", "Ga", "Ga", "Ga", "Ga", "As", "As", "As", "As", "Ga", "Ga", "Ga", "Ga", "As", "As", "As", "As", "Ga", "Ga", "Ga", "Ga", "As", "As", "As", "As", "Ga", "Ga", "Ga", "Ga", "As", "As", "As", "As", "Ga", "Ga", "Ga", "Ga", "As", "As", "As", "As", "Tb", "Ga", "Ga", "Tb", "Tb", "Tb", "As", "As", "Ga", "Tb", "As", "Tb", "Tb", "Tb", "As", "Ga", "As", "Tb", "Tb", "Tb", "Tb", "Tb", "Tb", "Tb", "Tb", "Tb"], "cartesian_positions_angstrom": [[-2.053, 3.261, -16.886], [-4.96, 3.881, -15.779], [-7.492, 9.538, -14.644], [-5.535, 11.639, -14.66], [-5.536, 4.027, -12.788], [-1.922, 3.992, -11.932], [-5.348, 8.145, -16.608], [0.178, 5.878, -12.06], [-4.896, 8.282, -13.866], [-3.876, 6.343, -12.343], [-0.095, 1.809, -11.849], [2.028, 3.644, -11.813], [-6.526, 7.513, -11.542], [-3.981, 8.968, -11.377], [-0.025, 6.021, -9.276], [-4.011, 6.109, -9.491], [-0.046, 1.97, -9.077], [1.991, 3.948, -8.707], [-6.005, 8.064, -8.714], [-2.069, 4.046, -8.818], [-1.984, 8.111, -8.812], [-3.946, 11.793, -7.171], [-3.986, 8.141, -7.22], [0.046, 4.019, -6.997], [-4.142, 4.073, -7.067], [-0.018, 1.902, -5.733], [0.013, 6.056, -5.673], [-4.001, 6.092, -5.731], [-4.009, 9.965, -5.653], [-6.015, 6.015, -4.253], [2.005, 2.005, -4.253], [2.005, 6.015, -4.253], [-2.005, 6.015, -4.253], [-6.015, 8.019, -2.835], [2.005, 4.01, -2.835], [-2.005, 4.01, -2.835], [-2.005, 8.019, -2.835], [-4.01, 4.01, -1.418], [-4.01, 8.019, -1.418], [4.01, 4.01, -1.418], [0.0, 4.01, -1.418], [-4.01, 6.015, 0.0], [-4.01, 10.024, 0.0], [0.0, 2.005, 0.0], [0.0, 6.015, 0.0], [2.005, 6.015, 1.418], [-2.005, 6.015, 1.418], [-6.015, 6.015, 1.418], [2.005, 2.005, 1.418], [-2.005, 4.01, 2.835], [-2.005, 8.019, 2.835], [-6.015, 8.019, 2.835], [2.005, 4.01, 2.835], [4.01, 4.01, 4.253], [0.0, 4.01, 4.253], [0.0, 8.019, 4.253], [-4.01, 8.019, 4.253], [0.084, 1.998, 5.694], [0.049, 6.019, 5.703], [-4.074, 6.01, 5.638], [-4.034, 10.033, 5.693], [-2.08, 5.989, 6.968], [-6.05, 6.116, 7.108], [-1.856, 1.996, 7.103], [2.04, 1.976, 7.22], [-2.002, 8.008, 8.333], [-1.912, 4.112, 8.657], [-6.015, 8.002, 8.76], [2.008, 3.993, 8.644], [0.08, 6.256, 9.234], [-3.747, 7.625, 10.161], [0.089, 3.43, 10.26], [-0.142, 0.446, 10.685], [-1.754, 9.705, 10.502], [-2.294, 4.971, 11.605], [-0.554, 7.225, 11.738], [-4.312, 6.349, 13.039], [-4.642, 9.691, 11.95], [0.817, 2.87, 13.173], [-1.009, 0.65, 13.487], [-6.295, 7.837, 14.122], [-3.356, 2.3, 14.157], [-2.381, 8.374, 13.632], [-1.344, 4.272, 14.255], [-4.6, 10.117, 14.807], [-5.303, 3.505, 16.157], [-2.518, 10.02, 17.31], [2.903, 4.692, 16.44], [0.531, 7.342, 18.34], [-5.951, 9.432, 17.399], [-0.498, 4.296, 17.0], [-3.415, 5.648, 15.609], [-4.51, 10.203, 20.337], [3.651, 5.944, 20.087], [-1.09, 9.212, 20.872]]}, "structure_relaxed_in_r2scan": {"lattice_angstrom": [[4.01, 4.01, 0.0], [-8.019, 8.019, 0.0], [7.049, -4.06, 35.616]], "species": ["Tb", "As", "Tb", "As", "Tb", "Tb", "Ga", "As", "Ga", "Ga", "As", "Tb", "Tb", "Ga", "Tb", "Tb", "Tb", "As", "As", "As", "As", "Ga", "Ga", "Ga", "Ga", "As", "As", "As", "As", "Ga", "Ga", "Ga", "Ga", "As", "As", "As", "As", "Ga", "Ga", "Ga", "Ga", "As", "As", "As", "As", "Ga", "Ga", "Ga", "Ga", "As", "As", "As", "As", "Ga", "Ga", "Ga", "Ga", "As", "As", "As", "As", "Ga", "Ga", "Ga", "Ga", "As", "As", "As", "As", "Tb", "Ga", "Ga", "Tb", "Tb", "Tb", "As", "As", "Ga", "Tb", "As", "Tb", "Tb", "Tb", "As", "Ga", "As", "Tb", "Tb", "Tb", "Tb", "Tb", "Tb", "Tb", "Tb", "Tb"], "cartesian_positions_angstrom": [[-1.991, 3.033, -16.906], [-5.28, 3.716, -15.75], [-7.626, 9.488, -14.585], [-5.706, 11.625, -14.696], [-5.622, 3.99, -12.779], [-2.02, 3.936, -12.019], [-5.586, 7.937, -16.539], [0.057, 5.846, -12.065], [-5.453, 7.553, -14.008], [-3.948, 6.312, -12.349], [-0.104, 1.797, -11.79], [1.926, 3.75, -11.8], [-6.722, 7.378, -11.351], [-4.32, 9.006, -12.226], [-0.129, 5.937, -9.256], [-4.015, 6.194, -9.554], [-0.102, 2.101, -9.006], [2.102, 3.952, -8.825], [-6.011, 8.108, -8.627], [-2.277, 4.033, -9.107], [-1.992, 8.164, -8.699], [-3.958, 11.818, -7.157], [-3.996, 8.166, -7.175], [0.04, 4.066, -6.98], [-4.087, 4.095, -7.094], [0.006, 1.933, -5.694], [0.023, 6.099, -5.644], [-3.99, 6.103, -5.725], [-4.017, 9.995, -5.619], [-6.015, 6.015, -4.253], [2.005, 2.005, -4.253], [2.005, 6.015, -4.253], [-2.005, 6.015, -4.253], [-6.015, 8.019, -2.835], [2.005, 4.01, -2.835], [-2.005, 4.01, -2.835], [-2.005, 8.019, -2.835], [-4.01, 4.01, -1.418], [-4.01, 8.019, -1.418], [4.01, 4.01, -1.418], [0.0, 4.01, -1.418], [-4.01, 6.015, 0.0], [-4.01, 10.024, 0.0], [0.0, 2.005, 0.0], [0.0, 6.015, 0.0], [2.005, 6.015, 1.418], [-2.005, 6.015, 1.418], [-6.015, 6.015, 1.418], [2.005, 2.005, 1.418], [-2.005, 4.01, 2.835], [-2.005, 8.019, 2.835], [-6.015, 8.019, 2.835], [2.005, 4.01, 2.835], [4.01, 4.01, 4.253], [0.0, 4.01, 4.253], [0.0, 8.019, 4.253], [-4.01, 8.019, 4.253], [0.096, 1.996, 5.671], [0.037, 6.028, 5.691], [-4.064, 6.018, 5.63], [-4.044, 10.034, 5.661], [-2.089, 5.982, 7.005], [-6.062, 6.144, 7.062], [-1.843, 2.026, 7.084], [2.048, 1.982, 7.205], [-1.976, 8.077, 8.311], [-1.878, 4.095, 8.686], [-6.042, 8.001, 8.699], [2.014, 4.006, 8.582], [0.087, 6.274, 9.193], [-3.72, 7.603, 9.995], [0.145, 3.462, 10.286], [-0.214, 0.413, 10.725], [-1.738, 9.791, 10.6], [-2.345, 4.943, 11.587], [-0.609, 7.21, 11.692], [-4.369, 6.248, 13.136], [-4.776, 9.608, 11.777], [0.774, 2.882, 13.168], [-1.049, 0.646, 13.52], [-6.335, 7.848, 14.141], [-3.385, 2.336, 14.195], [-2.474, 8.337, 13.537], [-1.386, 4.32, 14.224], [-4.622, 10.124, 14.789], [-5.341, 3.56, 16.087], [-2.637, 9.973, 17.228], [2.871, 4.578, 16.468], [0.647, 7.122, 18.186], [-6.042, 9.368, 17.384], [-0.462, 4.152, 16.917], [-3.486, 5.725, 15.704], [-4.408, 9.821, 20.273], [3.518, 5.708, 20.344], [-0.984, 9.193, 20.759]]}}, {"contact_face": "(10-10)", "contact_strains_percent": [-1.8, -4.4], "area_angstrom2": 96.5, "formula": "As58Ga48Tb47", "electron_barrier_eV": 0.1, "hole_barrier_eV": 1.12, "interface_energy_J_per_m2": -3.86, "depth_of_the_deepest_atom_whose_bonding_differs_from_the_bulks_angstrom": 4.3, "k_mesh": [4, 4, 1], "largest_force_eV_per_angstrom": 0.104, "relaxation_settled": true, "thickest_mixed_layer_angstrom": 7.4, "contact_atoms": 47, "contact_atoms_over_3.6_angstrom_from_the_semiconductors": 6, "structure_from_the_learned_potential": {"lattice_angstrom": [[4.01, 8.019, 0.0], [-8.019, 8.019, 0.0], [4.867, -2.749, 39.394]], "species": ["Tb", "As", "Tb", "Tb", "As", "As", "As", "Tb", "Tb", "Tb", "As", "Tb", "As", "Tb", "Tb", "Tb", "Ga", "As", "As", "Tb", "Ga", "Tb", "Ga", "Tb", "Ga", "Ga", "Ga", "Tb", "As", "As", "As", "As", "As", "As", "Ga", "Ga", "Ga", "Ga", "Ga", "Ga", "As", "As", "As", "As", "As", "As", "Ga", "Ga", "Ga", "Ga", "Ga", "Ga", "As", "As", "As", "As", "As", "As", "Ga", "Ga", "Ga", "Ga", "Ga", "Ga", "As", "As", "As", "As", "As", "As", "Ga", "Ga", "Ga", "Ga", "Ga", "Ga", "As", "As", "As", "As", "As", "As", "Ga", "Ga", "Ga", "Ga", "Ga", "Ga", "As", "As", "As", "As", "As", "As", "Ga", "Ga", "Ga", "Ga", "Ga", "Ga", "As", "As", "As", "As", "As", "As", "Tb", "Tb", "Tb", "Tb", "Tb", "Ga", "Ga", "Ga", "Tb", "Tb", "As", "As", "Ga", "As", "As", "Tb", "Tb", "Tb", "Ga", "Tb", "Tb", "As", "As", "Ga", "Tb", "As", "Tb", "Tb", "Tb", "Tb", "Tb", "As", "Tb", "Tb", "Tb", "Tb", "Tb", "Tb", "Tb", "Tb", "Tb", "Tb", "Tb", "Tb", "Tb", "Tb", "Tb"], "cartesian_positions_angstrom": [[3.79, 6.134, -18.306], [-3.288, 3.214, -16.867], [-1.324, 4.956, -15.502], [-6.459, 8.038, -15.358], [-4.369, 12.517, -15.191], [0.08, 2.427, -15.088], [-4.558, 5.868, -14.834], [1.845, 6.796, -14.912], [-3.337, 9.859, -14.383], [0.162, 10.922, -14.057], [-0.778, 7.93, -13.985], [-2.995, 6.647, -12.667], [-1.673, 4.064, -12.687], [-2.764, 13.383, -12.966], [-0.668, 1.148, -12.602], [1.642, 3.715, -13.121], [-5.532, 8.914, -12.49], [-1.845, 10.707, -12.087], [2.458, 6.384, -12.04], [-0.067, 8.32, -11.177], [-5.359, 6.881, -10.881], [0.018, 12.061, -10.468], [-6.965, 9.917, -10.31], [-3.707, 9.991, -10.096], [-1.595, 5.975, -10.11], [-1.692, 1.87, -9.983], [1.026, 5.88, -9.92], [-3.927, 14.126, -9.558], [-5.996, 11.92, -8.783], [-2.148, 12.035, -8.592], [-5.966, 8.147, -8.721], [-1.926, 8.106, -8.69], [-1.921, 3.967, -8.526], [1.941, 7.904, -8.466], [-0.085, 12.034, -7.114], [0.089, 4.014, -7.112], [-3.937, 7.988, -7.203], [-3.987, 11.969, -7.015], [-0.086, 8.058, -7.054], [-7.979, 8.055, -7.082], [0.019, 2.02, -5.694], [0.005, 6.014, -5.691], [0.0, 10.055, -5.67], [-4.013, 6.028, -5.723], [-4.024, 9.952, -5.683], [-4.012, 14.036, -5.687], [-6.015, 6.015, -4.253], [-6.015, 10.024, -4.253], [2.005, 6.015, -4.253], [-2.005, 2.005, -4.253], [-2.005, 6.015, -4.253], [-2.005, 10.024, -4.253], [-6.015, 8.019, -2.835], [2.005, 4.01, -2.835], [2.005, 8.019, -2.835], [-2.005, 4.01, -2.835], [-2.005, 8.019, -2.835], [-2.005, 12.029, -2.835], [-4.01, 4.01, -1.418], [-4.01, 8.019, -1.418], [-4.01, 12.029, -1.418], [0.0, 0.0, -1.418], [0.0, 4.01, -1.418], [0.0, 8.019, -1.418], [-4.01, 6.015, 0.0], [-4.01, 10.024, 0.0], [-4.01, 14.034, 0.0], [0.0, 2.005, 0.0], [0.0, 6.015, 0.0], [0.0, 10.024, 0.0], [-2.005, 2.005, 1.418], [-2.005, 6.015, 1.418], [-2.005, 10.024, 1.418], [-6.015, 6.015, 1.418], [-6.015, 10.024, 1.418], [2.005, 6.015, 1.418], [-2.005, 4.01, 2.835], [-2.005, 8.019, 2.835], [-2.005, 12.029, 2.835], [-6.015, 8.019, 2.835], [2.005, 4.01, 2.835], [2.005, 8.019, 2.835], [0.0, 0.0, 4.253], [0.0, 4.01, 4.253], [0.0, 8.019, 4.253], [-4.01, 4.01, 4.253], [-4.01, 8.019, 4.253], [-4.01, 12.029, 4.253], [-0.033, 2.008, 5.76], [-0.002, 6.024, 5.683], [-0.071, 10.021, 5.698], [-3.931, 6.008, 5.698], [-3.933, 10.01, 5.69], [-4.056, 14.047, 5.661], [-2.012, 14.024, 6.995], [-5.909, 10.069, 7.044], [1.856, 10.099, 7.136], [1.942, 6.117, 7.101], [-2.002, 9.984, 7.236], [-1.881, 6.064, 7.193], [-5.873, 12.136, 8.502], [2.005, 8.085, 8.737], [-2.156, 4.074, 8.759], [-1.992, 7.98, 8.834], [-2.146, 11.816, 8.865], [-5.832, 8.472, 9.009], [-4.212, 6.114, 9.148], [0.002, 2.269, 9.279], [-3.748, 14.213, 9.254], [-0.206, 10.499, 10.401], [-4.216, 10.554, 10.572], [1.027, 5.01, 10.599], [-0.04, 7.44, 10.344], [-6.67, 8.613, 11.492], [2.54, 7.92, 11.682], [-1.687, 5.047, 11.656], [-4.723, 13.106, 11.72], [-4.496, 5.644, 11.91], [0.36, 2.879, 12.131], [1.634, 10.506, 12.531], [-2.193, 9.886, 12.482], [-0.024, 8.422, 13.554], [-2.872, 14.396, 13.455], [-0.475, 11.826, 14.1], [-5.996, 9.645, 13.742], [1.674, 4.769, 14.144], [-3.591, 7.704, 13.78], [-1.197, 6.039, 14.261], [2.541, 7.451, 14.586], [-3.554, 10.898, 14.467], [-0.878, 2.267, 14.946], [-5.111, 6.288, 15.83], [-5.459, 9.818, 16.622], [0.603, 7.026, 16.831], [-2.615, 12.006, 16.973], [4.244, 7.29, 16.802], [-2.35, 5.192, 16.622], [0.558, 4.073, 16.756], [2.459, 4.779, 18.813], [0.378, 10.414, 17.657], [-0.636, 14.202, 18.736], [-0.433, 2.394, 18.863], [-2.175, 8.71, 18.708], [-2.588, 11.839, 20.587], [4.567, 7.34, 20.038], [2.757, 13.709, 19.905], [-5.109, 9.632, 20.234], [1.219, 7.818, 20.203], [-4.053, 13.965, 22.761], [2.948, 9.498, 22.693], [-4.391, 6.61, 22.086], [1.086, 4.282, 21.948], [-1.439, 8.767, 22.326]]}, "structure_relaxed_in_r2scan": {"lattice_angstrom": [[4.01, 8.019, 0.0], [-8.019, 8.019, 0.0], [4.674, -2.963, 39.284]], "species": ["Tb", "As", "Tb", "Tb", "As", "As", "As", "Tb", "Tb", "Tb", "As", "Tb", "As", "Tb", "Tb", "Tb", "Ga", "As", "As", "Tb", "Ga", "Tb", "Ga", "Tb", "Ga", "Ga", "Ga", "Tb", "As", "As", "As", "As", "As", "As", "Ga", "Ga", "Ga", "Ga", "Ga", "Ga", "As", "As", "As", "As", "As", "As", "Ga", "Ga", "Ga", "Ga", "Ga", "Ga", "As", "As", "As", "As", "As", "As", "Ga", "Ga", "Ga", "Ga", "Ga", "Ga", "As", "As", "As", "As", "As", "As", "Ga", "Ga", "Ga", "Ga", "Ga", "Ga", "As", "As", "As", "As", "As", "As", "Ga", "Ga", "Ga", "Ga", "Ga", "Ga", "As", "As", "As", "As", "As", "As", "Ga", "Ga", "Ga", "Ga", "Ga", "Ga", "As", "As", "As", "As", "As", "As", "Tb", "Tb", "Tb", "Tb", "Tb", "Ga", "Ga", "Ga", "Tb", "Tb", "As", "As", "Ga", "As", "As", "Tb", "Tb", "Tb", "Ga", "Tb", "Tb", "As", "As", "Ga", "Tb", "As", "Tb", "Tb", "Tb", "Tb", "Tb", "As", "Tb", "Tb", "Tb", "Tb", "Tb", "Tb", "Tb", "Tb", "Tb", "Tb", "Tb", "Tb", "Tb", "Tb", "Tb"], "cartesian_positions_angstrom": [[3.892, 6.082, -18.714], [-3.275, 3.496, -16.869], [-1.217, 4.995, -15.421], [-6.465, 7.989, -15.31], [-4.45, 12.415, -14.939], [0.185, 2.462, -15.086], [-4.723, 5.754, -14.73], [1.824, 6.791, -14.869], [-3.337, 9.796, -14.341], [0.102, 10.912, -14.116], [-0.942, 7.848, -14.207], [-3.076, 6.589, -12.672], [-1.716, 4.013, -12.685], [-2.847, 13.322, -12.821], [-0.741, 1.179, -12.662], [1.58, 3.761, -12.934], [-5.545, 8.838, -12.458], [-1.794, 10.637, -12.061], [2.424, 6.447, -11.986], [-0.074, 8.262, -11.427], [-5.37, 6.844, -10.783], [0.069, 12.012, -10.483], [-6.988, 9.846, -10.287], [-3.714, 10.009, -10.1], [-1.696, 6.09, -10.038], [-1.719, 1.826, -9.959], [0.964, 5.933, -9.851], [-3.968, 14.109, -9.491], [-5.996, 11.918, -8.795], [-2.113, 12.011, -8.57], [-5.983, 8.131, -8.66], [-1.96, 8.14, -8.616], [-1.931, 3.978, -8.502], [1.935, 7.919, -8.414], [-0.069, 12.037, -7.117], [0.1, 4.003, -7.13], [-3.953, 8.009, -7.16], [-4.014, 11.98, -7.04], [-0.092, 8.068, -7.037], [-7.994, 8.02, -7.036], [0.018, 2.018, -5.68], [0.0, 6.01, -5.682], [-0.001, 10.065, -5.65], [-4.017, 6.023, -5.702], [-4.022, 9.981, -5.661], [-4.008, 14.012, -5.647], [-6.015, 6.015, -4.253], [-6.015, 10.024, -4.253], [2.005, 6.015, -4.253], [-2.005, 2.005, -4.253], [-2.005, 6.015, -4.253], [-2.005, 10.024, -4.253], [-6.015, 8.019, -2.835], [2.005, 4.01, -2.835], [2.005, 8.019, -2.835], [-2.005, 4.01, -2.835], [-2.005, 8.019, -2.835], [-2.005, 12.029, -2.835], [-4.01, 4.01, -1.418], [-4.01, 8.019, -1.418], [-4.01, 12.029, -1.418], [0.0, 0.0, -1.418], [0.0, 4.01, -1.418], [0.0, 8.019, -1.418], [-4.01, 6.015, 0.0], [-4.01, 10.024, 0.0], [-4.01, 14.034, 0.0], [0.0, 2.005, 0.0], [0.0, 6.015, 0.0], [0.0, 10.024, 0.0], [-2.005, 2.005, 1.418], [-2.005, 6.015, 1.418], [-2.005, 10.024, 1.418], [-6.015, 6.015, 1.418], [-6.015, 10.024, 1.418], [2.005, 6.015, 1.418], [-2.005, 4.01, 2.835], [-2.005, 8.019, 2.835], [-2.005, 12.029, 2.835], [-6.015, 8.019, 2.835], [2.005, 4.01, 2.835], [2.005, 8.019, 2.835], [0.0, 0.0, 4.253], [0.0, 4.01, 4.253], [0.0, 8.019, 4.253], [-4.01, 4.01, 4.253], [-4.01, 8.019, 4.253], [-4.01, 12.029, 4.253], [-0.012, 2.033, 5.719], [0.023, 6.026, 5.645], [-0.064, 10.031, 5.662], [-3.89, 6.005, 5.678], [-3.943, 10.022, 5.662], [-4.03, 14.054, 5.677], [-1.943, 13.983, 7.004], [-5.893, 10.201, 7.051], [1.874, 10.107, 7.095], [1.934, 6.219, 7.111], [-2.009, 10.022, 7.194], [-1.834, 6.048, 7.186], [-5.902, 12.273, 8.545], [1.995, 8.174, 8.702], [-2.142, 4.073, 8.771], [-1.967, 8.019, 8.689], [-2.136, 11.809, 8.833], [-5.691, 8.55, 8.971], [-4.113, 6.152, 9.247], [0.033, 2.307, 9.142], [-3.682, 14.328, 9.227], [-0.241, 10.224, 10.209], [-4.275, 10.644, 10.576], [1.045, 5.104, 10.725], [-0.691, 7.23, 10.721], [-6.712, 8.538, 11.266], [2.438, 7.94, 11.561], [-1.755, 4.649, 11.752], [-4.603, 13.195, 11.679], [-4.64, 5.504, 11.897], [0.4, 2.722, 12.027], [1.269, 10.252, 12.694], [-2.296, 9.656, 12.355], [-0.212, 8.02, 13.511], [-2.925, 14.618, 13.483], [-0.809, 11.606, 13.936], [-5.922, 9.481, 13.528], [1.719, 4.602, 13.889], [-3.539, 7.413, 13.71], [-1.255, 5.55, 14.421], [2.359, 7.333, 14.612], [-3.718, 10.698, 14.291], [-0.824, 2.166, 14.813], [-5.275, 6.16, 15.811], [-5.45, 9.226, 16.434], [0.322, 6.412, 16.774], [-2.544, 11.634, 16.912], [3.954, 6.957, 16.865], [-2.753, 4.802, 16.741], [1.067, 3.673, 16.535], [2.585, 4.531, 18.875], [0.451, 9.864, 17.437], [-0.842, 14.21, 18.735], [-0.408, 2.55, 18.676], [-2.148, 8.452, 18.709], [-2.577, 11.75, 20.519], [4.48, 7.53, 19.944], [2.39, 13.606, 20.167], [-5.01, 9.456, 20.137], [1.102, 7.418, 20.075], [-4.243, 13.945, 22.462], [2.509, 9.3, 22.622], [-4.663, 6.423, 22.095], [0.917, 3.799, 21.9], [-1.517, 8.68, 22.242]]}}], "notes_on_the_results": {"notes": ["in cells 1 and 2 the two interfaces together are rich in the semiconductor's anions, as the search could choose among a face's endings and add atoms; a real contact with fewer to draw on could have another barrier", "in cell 1 none of the contact's atoms is clear of the semiconductor's, so the Fermi level is the reacted layer's, which needn't be a metal", "at electron barriers under 0.23 eV the Fermi level is inside r²SCAN's own conduction band, whose electrons may hold the barrier up", "in all of its cells the two crystals have mixed, so the interface isn't abrupt: the barrier there is that of the mixed layer found, and not of the contact's own crystal and face, and the interface energy includes the heat of that reaction, as far as this thin cell and short search let it go", "the search could add or remove atoms at the chemical potentials given, as if from a reservoir, and the interface energy includes what that gained; had the two crystals been their only source, with pure elements left over, the same cells would give −3.64 J/m², or less if those elements reacted in turn", "in cells 1 and 2 the thin contact has sheared, changed its structure or lost its order, as most atoms in its middle have left its crystal's sites, and the interface energy includes what that gained", "the calculated gap is 0.2 to 0.4 eV narrower than the measured one"]}, "run_times": ["structure search with the learned potential PET-MAD, 2 runs (95 to 153 atoms): 556 to 933 s each on 16 vCPUs (AMD EPYC).", "r²SCAN relaxation in our DFT code, 2 runs (95 to 153 atoms): 215 to 1,169 s each on 16 vCPUs (AMD EPYC).", "r²SCAN single point in our DFT code (95 atoms): 387 s on 16 vCPUs (AMD EPYC).", "r²SCAN single point in our DFT code (153 atoms): 309 s on 60 vCPUs (Intel Xeon)."]}